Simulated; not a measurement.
{"formula": "SrGa2As2", "space_group": "P2/m", "property": "point defect", "of": {"defect": "S on As's site", "site": ["As", "2n", 0.244, 0.5, 0.0236]}, "method": {"name": "r²SCAN supercell at one k-point, searched from several starting structures in PBEsol, corrected for its size, and set against HSE06's band edges", "program": "VASP 6.6.1, with our DFT code for the band edges and the permittivity, and pydefect 0.10.1 for the correction"}, "caution": "Some of these results are doubtful; see the notes after them.", "structure": {"cell": {"a": 9.621, "b": 4.056, "c": 12.559, "beta": 95.84}, "sites": [["Sr", "1a", 0, 0, 0], ["Sr", "1g", 0.5, 0, 0.5], ["Sr", "2n", 0.2011, 0.5, 0.2758], ["Ga", "2m", 0.1077, 0, 0.5633], ["Ga", "2m", 0.4, 0, 0.0533], ["Ga", "2n", 0.196, 0.5, 0.8238], ["Ga", "2n", 0.3932, 0.5, 0.7198], ["As", "2m", 0.0522, 0, 0.7576], ["As", "2m", 0.4504, 0, 0.2536], ["As", "2n", 0.244, 0.5, 0.0236], ["As", "2n", 0.2594, 0.5, 0.5343]], "relaxed_in": "r²SCAN", "starting_structure": "a calculated one from the Materials Project"}, "values": {"host_band_gap_eV": 0.83, "stable_charges": [1, -1], "further_charges_may_be_stable": true, "transition_levels": [{"charges": "+1/-1", "above_valence_band_eV": 0.75, "below_conduction_band_eV": 0.07}], "formation_energy_with_fermi_level_at_valence_band_top_eV": {"+1": 1.31, "-1": 2.82}, "formation_energy_with_fermi_level_in_mid_gap_eV": 1.73, "growth_for_these_energies": {"favours_the_defect": "most", "chemical_potentials_from_elements_at_0_K_eV": {"S": -2.8, "As": -0.84}, "in_equilibrium_with": ["solid GaAs from the Materials Project", "solid SrGa₄ from the Materials Project", "solid SrS from the Materials Project"]}}, "ground_state": {"method": "r²SCAN", "program": "our DFT code", "energy_above_hull_meV_per_atom": 0, "magnetic_order": "none"}, "notes_on_the_results": {"notes": ["Charges from +1 to −1 were calculated, in a supercell of 60 atoms whose images lie 9.6 Å apart. There, at one mean-value k-point, away from Γ, VASP relaxed 13 defect structures with PBEsol, and then, with r²SCAN, the best at each charge that the defect held. A relaxation stops, often at its first step in the second functional, once it is predicted to gain under 4 meV more in the first or 8 meV in the second, and that gain is counted. One that runs out of steps may have up to 50 meV left. The size correction (after Kumagai and Oba) uses a static permittivity of 16.7 to 18.6 by axis. Of three sites it is on the one that is lowest at a charge of +1, by 0.02 and 0.04 eV in PBEsol. Its other charges were started only there, and on another site its levels may differ. Of the four sites that As has, only three were calculated.", "Aligned by the mean electrostatic potential, HSE06's valence-band top lies 0.13 eV below r²SCAN's, and its conduction-band bottom 0.13 eV above r²SCAN's, whose gap is 0.57 eV with the supercell's settings. Unless it is said below, a deep level stays put while those edges move, so its depth changes by that edge's shift.", "The level (+1/−1) takes more than one electron at once, but there the charge 0 lies 0.07 eV higher by a hydrogen-like estimate, so near that a negative U isn't shown.", "At a charge of +1, it has 3 Ga at 2.51 to 2.59 Å, where As had 3 Ga at 2.52 Å. At a charge of −1, it has 2 Ga at 2.46 Å and 1 Sr at 2.91 Å, where As had 3 Ga at 2.52 Å (of which 1 Ga is now 3.12 Å away), and lies 0.7 Å off the site.", "The level (+1/−1) lies so near the conduction-band bottom that the charge −1 may not be stable. Only the nearest neighbours are listed, so longer bonds may be left out.", "The remaining notes are on the crystal's structure and ground state.", "At its size, the gap in r²SCAN is typically 20 to 40% too narrow, by our tests, and can be under half the real one."], "on_the_method": {"known_error": "Twenty donors' levels were 0.15 eV from measured ones on average, but the seven deeper than 0.1 eV were 0.4 off and the worst 1.4; formation energies were 0.5 eV off for Schottky and Frenkel pairs, nearly all in halides, and a like calculation of neutral oxygen vacancies was 0.8 eV off."}}, "run_times": {"this_property": ["Our DFT code, r²SCAN single point (20 atoms, 24 k-points): 19 s on 4 vCPUs (Intel Xeon 6975P-C).", "Our DFT code, HSE06 single point with band energies (20 atoms, 36 k-points, bands at 2 k-points): 31 min on 32 vCPUs (AMD EPYC).", "Our DFT code, r²SCAN single point with band energies (20 atoms, 48 k-points, bands at 4 k-points): 12 s on 16 vCPUs (AMD EPYC).", "Our DFT code, r²SCAN DFPT Γ-point phonons, permittivity and Born charges with their ground state (20 atoms, 84 k-points, further k-points of its own for the field's response): 9.8 min on 16 vCPUs (AMD EPYC).", "pydefect, finite-size charge corrections, 12 runs: 2 s each on 4 vCPUs (Intel Xeon), summing to 24 s.", "Its runs, timed or not, include those on the perfect crystal, and any on an element, but not those behind its hull of competing phases."]}}